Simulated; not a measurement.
{"formula": "K2NaMoF6", "space_group": "Fm-3m", "property": "lattice thermal conductivity", "of": {"temperature_K": 300}, "method": {"name": "harmonic phonons by finite displacements in r²SCAN+U", "program": "Our DFT code for the forces and phonopy 4.13 for the interpolation, with our own scripts for the force constants and sums", "known_error": "In our tests of r²SCAN, 11 of 136 crystals with a measured structure had an imaginary mode, and in 7 crystals whose lowest mode was at 20i to 73i cm⁻¹, VASP's lay within 9 cm⁻¹ of it."}, "notes": ["The remaining notes are on the crystal's structure and ground state.", "A real form can lie above another if it is made at high pressure or temperature. DFT can also misrank two forms, as r²SCAN puts rutile above anatase, and hcp Co above bcc.", "The gap in r²SCAN+U may be too narrow, but a U on Mo or W can also open a gap in a crystal that is really a metal.", "r²SCAN+U can choose the wrong magnetic order, or give one to a crystal that really has none."], "caution": "Some of these results are doubtful; see the notes after them.", "values": {"conductivity_W_per_m_K": null}, "structure": {"cell": {"a": 8.498}, "sites": [["K", "8c", 0.25, 0.25, 0.25], ["Na", "4a", 0, 0, 0], ["Mo", "4b", 0.5, 0.5, 0.5], ["F", "24e", 0.2585, 0, 0]], "relaxed_in": "r²SCAN+U (U = 2.7 eV on Mo)", "starting_structure": "a measured one from the Crystallography Open Database"}, "ground_state": {"method": "r²SCAN+U", "program": "our DFT code", "energy_above_hull_meV_per_atom": 8, "magnetic_order": "ferromagnetic", "kind_of_order_is_decided_in_this_method": false}, "notes_on_the_results": {"notes": ["No conductivity was calculated, since the Boltzmann equation needs every phonon to be real.", "There are imaginary modes at 8 of the 8 wavevectors that were calculated. The lowest calculated mode is 76i cm⁻¹ at Γ. It has 100% of its kinetic energy on F. F moves furthest. So the crystal would distort at 0 K, unless zero-point motion prevents it. Heat can make such a structure stable, which harmonic phonons can't show.", "The remaining notes are on the crystal's structure and ground state.", "The crystal lies 8 meV per atom above another structure of this formula, one from Alexandria in space group P2_1/c.", "The magnetic order is undecided, since the lowest states are too close to rank with confidence.", "The gap depends on the order: in r²SCAN+U and on the same k-points, another state, with opposed spins and no net moment, has a gap that is 0.11 eV wider."]}, "run_times": {"this_property": ["Our DFT code, r²SCAN+U single point, 5 runs (10 atoms, 4×4×4 k-mesh, spin-polarised): 10 to 23 s each on 4 vCPUs (AMD EPYC), summing to 99 s.", "Our DFT code, r²SCAN+U single point, 33 runs (spin-polarised): from 12 s (20 atoms, 32 k-points) to 33 s (40 atoms, 16 k-points) on 16 vCPUs (AMD EPYC), summing to 14 min.", "Our DFT code, PBEsol+U single point, 2 runs (10 atoms, spin-polarised): 6 s (4×4×4 k-mesh) and 8 s (6×6×6 k-mesh) on 4 vCPUs (AMD EPYC).", "Our DFT code, PBEsol+U relaxation (10 atoms, 4×4×4 k-mesh, spin-polarised, 5 steps): 10 s on 4 vCPUs (AMD EPYC).", "Our DFT code, PBEsol+U single point with band energies, 3 runs (10 atoms, 6×6×6 k-mesh, spin-polarised): from 10 s (bands at 15 k-points) to 13 s (bands at 32 k-points) on 4 vCPUs (AMD EPYC), summing to 34 s.", "Our DFT code, PBEsol+U DFPT permittivity and Born charges with their ground state (10 atoms, 4×4×4 k-mesh, further k-points of its own for the field's response, spin-polarised): 26 s on 4 vCPUs (AMD EPYC).", "phonopy, phonon spectrum and thermal properties from given force constants (10 atoms): 2 s on 4 vCPUs (AMD EPYC).", "phonopy, phonon density of states from given force constants (10 atoms): 3 s on 4 vCPUs (AMD EPYC).", "Together these used 3.9 vCPU-hours."]}}